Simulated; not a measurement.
{"formula": "YTaNi2Sn2", "space_group": "Pmn2_1", "property": "Mössbauer parameters", "of": {"nucleus": "119Sn"}, "method": {"name": "r²SCAN", "program": "dft", "known_error": "In our tests its isomer shifts missed 27 measured ones by 0.12 mm/s on average, and its splittings were typically a quarter off, and too large for tin(II)."}, "notes": ["The parameters are for atoms at rest. Velocities are for the γ ray of 23.87 keV. The splitting has the sign of eQVzz, for the excited level's tabulated quadrupole moment Q of −132 mb (Stone, IAEA, INDC(NDS)-0833, 2021). A site's number counts its element's sites in the structure's order.", "The isomer shift is against CaSnO₃ or SnO₂, from the density at the nucleus by a straight line that is fitted to the measured shifts of 27 sites. How well it ranks similar crystals hasn't been tested.", "Spin–orbit coupling is left out, which can move the gradients at and beside Ta and Sn. In our tests it moved some heavy elements' by next to nothing, and Bi's in Bi₂Se₃ by over half.", "The remaining notes are on the crystal's structure and ground state.", "In an intermetallic compound, boride, carbide or silicide of a transition metal, the gap in r²SCAN can be too wide as well as too narrow."], "structure": {"cell": {"a": 4.315, "b": 8.74, "c": 6.166}, "sites": [["Y", "2a", 0, 0.1206, 0], ["Ta", "2a", 0, 0.6229, 0.0101], ["Ni", "2a", 0, 0.3905, 0.2682], ["Ni", "2a", 0, 0.8496, 0.2353], ["Sn", "2a", 0, 0.1373, 0.4966], ["Sn", "2a", 0, 0.6198, 0.5169]], "relaxed_in": "r²SCAN", "starting_structure": "a calculated one from the Open Quantum Materials Database"}, "values": {"sites": {"Sn1": {"isomer_shift_mm_per_s": 1.59, "quadrupole_splitting_mm_per_s": -0.26, "Vzz_1e21_V_per_m2": 3.11, "asymmetry": 0.3, "Vzz_axis": "at 80° to its shortest bond (to Ni)"}, "Sn2": {"isomer_shift_mm_per_s": 1.48, "quadrupole_splitting_mm_per_s": 0.27, "Vzz_1e21_V_per_m2": -3.25, "asymmetry": 0.2, "Vzz_axis": "along b"}}, "mean_isomer_shift_mm_per_s": 1.54}, "ground_state": {"method": "r²SCAN", "program": "dft", "energy_above_hull_meV_per_atom": 0, "magnetic_order": "none"}, "notes_on_the_results": {"notes": ["By Löwdin's projections, Sn1's valence shell holds 1.35 s and 3.23 p electrons, of which the p orbital along the axis of Vzz holds 1.08 electrons, and the two across it 1.07 each on average; Sn2's valence shell holds 1.36 s and 3.20 p electrons, of which the p orbital along the axis of Vzz holds 1.07 electrons, and the two across it 1.07 each on average. These counts move charge from anions to cations, so they compare only between sites with like neighbours, and to about 0.03 electron. In our tests an imbalance of under 0.2 electron followed the gradient poorly. In a few test crystals an s electron was worth about +3.6 mm/s of shift, and a p electron −0.4."]}, "run_times": {"this_property": ["r²SCAN single point with electric field gradients (12 atoms, 180 k-points): 42 s on 4 vCPUs (AMD EPYC).", "r²SCAN single point (12 atoms, 180 k-points): 53 s on 4 vCPUs (AMD EPYC).", "Together these used 6.3 vCPU-minutes."]}}